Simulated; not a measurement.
{"formula": "LiCa7Ge3H3", "space_group": "Pnma", "property": "point defect", "of": {"defect": "Co on Li's site"}, "method": {"name": "DD-RSH-CAM supercell at one k-point, with the atoms held where r²SCAN left them after a search in PBEsol, and corrected for its size", "program": "VASP 6.6.1, with our DFT code for the band gap and the permittivities, and pydefect 0.10.1 for the correction", "known_error": "Only four levels of V to Ni in semiconductors were checked, which were 0.5 eV from measured ones on average and up to 1.2."}, "notes": ["Charges from +4 to −2 were calculated, in a supercell of 112 atoms whose images lie 13.1 Å apart. There, at one mean-value k-point, away from Γ, VASP relaxed 37 defect structures with PBEsol, and then, with r²SCAN, the best at each charge that the defect held. A relaxation stops, often at its first step in the second functional, once it is predicted to gain under 4 meV more in the first or 8 meV in the second, and that gain is counted. One that runs out of steps may have up to 50 meV left. The size correction (after Kumagai and Oba) uses a static permittivity of 21 to 31 by axis.", "Where Co has a partly filled d or f shell, its levels are less sure, since its structures and spins come from semilocal functionals, and a hybrid too can misplace such a shell.", "Only the nearest neighbours are listed, so longer bonds may be left out."], "caution": "Some of these results are doubtful; see the notes after them.", "structure": {"cell": {"a": 9.822, "b": 13.714, "c": 8.727}, "sites": [["Li", "4c", 0.135, 0.25, 0.2443], ["Ca", "4c", 0.3838, 0.25, 0.8047], ["Ca", "8d", 0.0892, 0.1101, 0.945], ["Ca", "8d", 0.1135, 0.6105, 0.6698], ["Ca", "8d", 0.1847, 0.119, 0.5457], ["Ge", "4c", 0.3929, 0.25, 0.4235], ["Ge", "8d", 0.1317, 0.5251, 0.2875], ["H", "4c", 0.0234, 0.25, 0.4597], ["H", "4c", 0.1334, 0.25, 0.748], ["H", "4c", 0.2479, 0.25, 0.0408]], "relaxed_in": "r²SCAN", "starting_structure": "a calculated one from the Materials Project"}, "values": {"host_band_gap_eV": 1.24, "stable_charges": [0], "transition_levels": []}, "ground_state": {"method": "r²SCAN", "program": "our DFT code", "energy_above_hull_meV_per_atom": 0, "magnetic_order": "none"}, "notes_on_the_results": {"notes": ["VASP then ran DD-RSH-CAM on five of the defect's structures and on the perfect cell, with the atoms held. Those are the states that were stable in r²SCAN or might become so, with any other spin that lay lowest in PBEsol but that neither of the two could hold, and the hybrid hasn't tested any other charge. The valence-band top is the perfect cell's highest level, moved by r²SCAN's step from its k-point to the true top, and the gap of 1.2 eV is DD-RSH-CAM's by our DFT code. DD-RSH-CAM's share of exact exchange falls from 100% at short range to 9% at long range, which is the inverse of the crystal's electronic permittivity, and is half way between at 0.4 Å.", "The defect is neutral at every Fermi level, with no level found in the gap. No positive state was found to be stable in the gap (though the crossing (+1/0) lies only 0.18 eV inside the valence band). No negative state was found to be stable in the gap (though the crossing (0/−1) lies only 0.02 eV inside the conduction band).", "Counting from the valence-band top, the study from r²SCAN's energies, in HSE06's gap of 1.2 eV, has (+1/0) at 0.26 eV; (0/−1) at 1.11 eV. That puts (+1/0) 0.98 eV and (0/−1) 0.13 eV below HSE06's conduction-band bottom.", "At a charge of 0, with two unpaired electrons and 96% of the atoms' spin on one Co, it has 2 H at 1.87 Å and 2 Ge at 2.79 to 2.97 Å, where Li had 2 H at 2.09 to 2.18 Å and 2 Ge at 2.79 to 2.98 Å.", "In DD-RSH-CAM some of the charge is in a band at a charge of +4, so that state is left out.", "At a charge of +1, DD-RSH-CAM leaves a force of 0.9 eV/Å, net of any in the perfect cell, on an atom of a localised state that misses being stable by 0.18 eV, so that state might gain up to some tenths of an eV by relaxing.", "These further numbers aren't settled. A state at a charge of +4 isn't counted, since some of the charge is in a band. If it is counted, then by DD-RSH-CAM's own states, at +4, +1, 0, −1 and −2, (+4/0) lies 0.08 eV above the valence-band top. The energy of so spread a hole depends on the cell. At its one k-point, the perfect crystal's highest filled level lies 0.02 eV below the valence-band top, and the hole gains up to 0.13 eV by exchange with itself.", "In r²SCAN another spin lay about as low at a charge of +1. The hybrid may not have been run with that spin, so such a charge may be more stable than it seems here.", "The remaining notes are on the crystal's structure and ground state.", "At its size, the gap in r²SCAN is typically 20 to 40% too narrow, by our tests, and can be under half the real one."]}, "run_times": {"this_property": ["Our DFT code, r²SCAN DFPT permittivity and Born charges with their ground state (56 atoms, 24 k-points, further k-points of its own for the field's response): 12 min on 16 vCPUs (Intel Xeon).", "Our DFT code, RPA@r²SCAN dielectric matrix at one q-point with its ground state (56 atoms, 1 k-point, 4,904 empty bands, 100 eV screening cutoff): 24 min on 16 vCPUs (Intel Xeon).", "Our DFT code, DD-RSH-CAM single point (56 atoms, 4 k-points): 5.9 min on 32 vCPUs (Intel Xeon).", "Our DFT code, DD-RSH-CAM's screened stand-in single point with band energies (56 atoms, 4 k-points, bands at 1 k-point): 7.2 min on 32 vCPUs (Intel Xeon).", "Our DFT code, r²SCAN single point (56 atoms, 8 k-points): 48 s on 4 vCPUs (Intel Xeon).", "Our DFT code, HSE06 single point with band energies (56 atoms, 4 k-points, bands at 1 k-point): 3.8 min on 32 vCPUs (Intel Xeon).", "Our DFT code, r²SCAN single point with band energies (56 atoms, 24 k-points, bands at 4 k-points): 18 s on 16 vCPUs (AMD EPYC).", "Our DFT code, r²SCAN DFPT Γ-point phonons, permittivity and Born charges with their ground state (56 atoms, 24 k-points, further k-points of its own for the field's response): 9.5 min on 16 vCPUs (AMD EPYC).", "pydefect, finite-size charge corrections, 42 runs: 2 to 4 s each on 4 vCPUs, summing to 89 s.", "Its runs, timed or not, include those on the perfect crystal, and the semilocal search for the defect's structures."]}}